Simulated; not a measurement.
{"step": "Rh(hfac)* + O* → Rh* + CF3C(O)2CHC(CF3)O*", "abbreviations": {"hfac": "hexafluoroacetylacetonate, C5HO2F6"}, "face": "Rh(211)", "about": "Part of a network of reactions for the thermal atomic layer deposition of Rh on itself. The slab was cut from the crystal at rev-vdW-DF2's lattice (a = 3.811 Å), and is 8.4 Å thick, with its lowest 50% of atoms held. It has (111) terraces three atoms wide, between (100) steps. In rev-vdW-DF2's tests of this slab with Cl, CO and an adatom, a finer k-mesh than the energies' moved an energy of adsorption by up to 0.02 eV (1.3%), a wider cell (where the site was the same) by 0.006 eV (0.4%), and more held layers by 0.03 eV (1.7%), where the percentages are of those energies' mean size. The clean slab has no moment in rev-vdW-DF2, but r²SCAN+rVV10 has a magnetic state that is 2 meV an atom lower, which isn't used.", "method": "Plane-wave PAW DFT in our DFT code. rev-vdW-DF2 made the structures and vibrations, from starts that learned potentials proposed, and r²SCAN+rVV10, optB88-vdW and RPBE are single points on those structures. optB88-vdW is close kin to rev-vdW-DF2, so their agreement shows little, and RPBE has no dispersion, so it binds large fragments too weakly. A star marks what is adsorbed. Each fragment is alone in its cell on a clean face, where a film that grows is crowded and rough. Energies are electronic, with no zero-point energy unless they say so. The slab is Rh120, with its lowest 60 atoms held, in a cell of 1.78 nm² by 25 Å, with a dipole correction. Its k-mesh is 2×2 shifted for structures and 2×2 shifted for energies, which are extrapolated from a Gaussian smearing of 0.2 eV. Each energy had a search for lower electronic states. rev-vdW-DF2's also tested for a magnet, and the other methods have spin only where it found one. Wavenumbers are with the slab held still, so by the reduced mass the stretch of a bond to one of its atoms is too low, by up to about half where that atom is much the lighter. Reactants and products are each at their lowest found, and apart, from runs that aren't among those timed here. Atoms count as bonded within 1.22 times the sum of their covalent radii plus 0.1 Å, and hollows of different stacking aren't told apart.", "search": "The learned potential PET-MAD began 32 scans, and refined the lowest, which it also tried at 24 other places. Another learned potential climbed from 32 copies of the lowest tops. DFT tried 1 of the lowest paths, and a lower one may exist. Moves between sites and conformers are taken to be faster than the step. One calculator jumped between all these structures, which is the likely cause of any warning on its trajectory's energy.", "known_errors": ["Against 15 barriers of small molecules on Ru, Rh, Ir and NiAl, derived from measurements (three are those of functionals that match molecular beams, one of them RPBE), the mean absolute error was 0.41 eV (46% of the mean size) in rev-vdW-DF2, 0.50 (55%) in r²SCAN+rVV10, 0.35 (39%) in optB88-vdW and 0.16 (18%) in RPBE. On average rev-vdW-DF2 put the 7 from the gas 0.56 eV (77%) too low, the 5 splittings on the surface 0.29 eV (31%) too low and the 3 recombinations 0.28 eV (22%) too high. In rev-vdW-DF2, 29 differences between them of over 0.2 eV (0.87 on average) were 58% off, and 86% had the right sign. So rev-vdW-DF2 missed our pass mark (0.2 eV and 25%, with differences under 50% off and 85% right in sign). RPBE met it. Trends between faces are barely tested. No measured case had a halogen, a precursor or a large ligand, or was on Mo or a silicide.", "In all 26 whole reactions that were checked against tabulated enthalpies (of metal halides, carbonyls and RuO₄), all four methods put the way from the gaseous precursor to the film too far uphill, by a mean 1.6 to 1.9 eV a molecule (47% to 57% of the mean size). Their spread doesn't show this error, and how it's shared among the steps is unknown.", "A random 162 steps were searched again on PET-MAD alone, about three times as hard and from another seed. In rev-vdW-DF2 its top was over 0.1 eV lower (about 14% of a typical barrier) in 24, and that much higher in 11. Only 10 of the lower ones were converged saddles that lead to the products, and those were at most 0.5 eV lower.", "As a test of the program alone, VASP made r²SCAN+rVV10 single points on the same structures for 1099 steps of smaller fragments without spin. Its barriers differed from our DFT code's by a mean 0.004 eV (0.6% of their mean size), and by at most 0.03."], "outcome": "The top is a saddle that was converged on DFT's forces, with a negative curvature along its mode. DFT relaxations from its two sides gave the structures before and after it. Those could stop at 0.05 eV/Å, so either may be a shelf and no true minimum.", "top_above_the_reactants_eV": {"rev-vdW-DF2": 1.62, "r²SCAN+rVV10": 1.59, "optB88-vdW": 1.6, "RPBE": 1.94, "range": "0.35 eV, 21% of their mean size (0.03 eV without RPBE)"}, "reaction_energy_eV": {"rev-vdW-DF2": 0.85, "r²SCAN+rVV10": 0.63, "optB88-vdW": 0.93, "RPBE": 1.54, "range": "0.91 eV, 92% of their mean size (0.30 eV without RPBE)", "signs": "agree"}, "rates": {"about": "By transition-state theory, at kT/h over the highest in free energy of the top and the two sides, with no tunnelling, diffusion or count of equivalent paths. Where two fragments meet, a constant is per site, and is to be multiplied by both coverages. The adsorbate's atoms vibrate harmonically on a rigid slab, with imaginary modes and those under 50 cm⁻¹ raised to that, which understates the entropy of what is loosely bound.", "°C": [200, 300, 400], "forward": {"rev-vdW-DF2_zero_point_change_to_the_top_eV": -0.04, "rev-vdW-DF2_prefactor_over_the_top_at_300_°C_per_s": "5.7e+12", "log10_rate_constant_per_s": {"rev-vdW-DF2": [-4.1, -1.2, 0.9], "r²SCAN+rVV10": [-3.8, -0.9, 1.2], "optB88-vdW": [-4.0, -1.0, 1.1], "RPBE": [-7.6, -4.0, -1.5], "range": [3.8, 3.1, 2.7], "range_without_RPBE": [0.3, 0.3, 0.3]}}, "backward": {"rev-vdW-DF2_zero_point_change_to_the_top_eV": -0.03, "rev-vdW-DF2_prefactor_over_the_top_at_300_°C_per_s": "8.4e+13", "log10_rate_constant_per_s": {"rev-vdW-DF2": [6.0, 7.4, 8.5], "r²SCAN+rVV10": [3.9, 5.7, 7.0], "optB88-vdW": [7.0, 8.3, 9.2], "RPBE": [9.9, 10.7, 11.2], "range": [6.0, 5.0, 4.2], "range_without_RPBE": [3.1, 2.6, 2.2]}}}, "in_rev-vdW-DF2": {"apart": {"Rh(hfac)*": "Rh to 5 Rh; O to 1 Rh; C to 1 Rh (×2)", "O*": "O to 2 Rh", "Rh*": "Rh to 5 Rh", "CF3C(O)2CHC(CF3)O*": "O to 2 Rh (×3); C to 1 Rh (×2)"}, "along_the_path": {"before": {"eV_against_the_top_on_the_structures_mesh": -1.04, "parting_Rh1–O7_Å": 2.09, "forming_C6–O16_Å": 5.25, "bonded": "Rh to 5 Rh; O to 1 Rh; C to 1 Rh (×2); O to 3 Rh"}, "top": {"eV_against_the_top_on_the_structures_mesh": 0.0, "parting_Rh1–O7_Å": 4.51, "forming_C6–O16_Å": 2.14, "bonded": "Rh to 5 Rh; O to 1 Rh (×2); C to 1 Rh (×2); O to 2 Rh"}, "after": {"eV_against_the_top_on_the_structures_mesh": -0.55, "parting_Rh1–O7_Å": 4.64, "forming_C6–O16_Å": 1.42, "bonded": "Rh to 5 Rh; O to 1 Rh; C to 1 Rh (×2); O to 2 Rh (×2)"}}, "at_the_top": {"bonds_to_the_slab_Å": {"Rh1–Rh(s)": [2.52, 2.55, 2.61, 2.62, 2.65], "O2–Rh(s)": [2.08], "C3–Rh(s)": [2.15], "C4–Rh(s)": [2.14], "O7–Rh(s)": [2.39], "O16–Rh(s)": [1.94, 1.98]}, "own_bonds_Å": {"O2–C3": 1.32, "C3–C4": 1.46, "C4–C6": 1.47, "C6–O7": 1.26, "C6–C8": 1.54, "C8–F9": 1.36, "C8–F10": 1.35, "C8–F11": 1.35, "C3–C12": 1.54, "C12–F13": 1.36, "C12–F14": 1.35, "C12–F15": 1.35}, "bader_charge_e": -1.47, "bader_charges_e": {"Rh1": 0.09, "O2": -1.02, "C3": 0.64, "C4": -0.1, "C6": 0.93, "O7": -1.09, "C8": 1.77, "F9": -0.61, "F10": -0.64, "F11": -0.63, "C12": 1.75, "F13": -0.61, "F14": -0.64, "F15": -0.64, "O16": -0.74}, "work_function_eV": {"clean": 5.14, "with_it": 5.44}, "d_band_centre_of_the_bonded_atoms_when_clean_eV": -1.75, "largest_move_of_a_slab_atom_Å": 0.14, "wavenumbers_cm-1": "153i 36 46 47 51 61 73 98 113 120 129 157 177 190 218 229 271 293 315 359 380 399 424 441 450 500 507 542 561 611 642 665 709 779 799 895 984 1049 1064 1074 1110 1134 1178 1211 1278 1364 1426 3052", "structure_Å": "Rh1 0.00 0.00 0.72; O2 -0.93 -2.42 1.90; C3 -1.29 -3.68 2.06; C4 -0.46 -4.87 1.93; H5 -0.85 -5.72 2.50; C6 0.99 -4.95 1.70; O7 1.62 -4.21 0.89; C8 1.82 -5.58 2.83; F9 2.02 -4.63 3.79; F10 3.03 -5.99 2.41; F11 1.20 -6.62 3.42; C12 -2.54 -3.84 2.95; F13 -2.21 -3.56 4.23; F14 -3.53 -2.99 2.59; F15 -3.05 -5.09 2.93; O16 0.95 -6.80 0.64; Rh(s) -0.19 1.34 -1.40; Rh(s) 0.36 -1.35 -1.41; Rh(s) 2.22 0.43 -0.67; Rh(s) -2.37 0.86 0.02; Rh(s) -1.77 -1.81 0.10; Rh(s) -1.43 -4.48 0.06; Rh(s) 0.88 -3.95 -1.37; Rh(s) 1.47 -6.62 -1.26; Rh(s) -0.85 -7.11 0.00"}}, "notes": ["Whatever has over nine atoms other than H is in a wider cell than the rest. Each energy is taken against its own cell's clean slab."], "run_times": ["a search for a fragment's poses with the learned potential PET-MAD (135 atoms): 1,429 s on 16 vCPUs (AMD EPYC).", "a search for a step's saddles with the learned potential PET-MAD (136 atoms): 3,765 s on 16 vCPUs (AMD EPYC).", "rev-vdW-DF2 search for a saddle and its ends in our DFT code, with the learned potential PET-MAD choosing the steps (136 atoms): 2,653 s on 16 vCPUs (AMD EPYC).", "rev-vdW-DF2 relaxation of a slab in our DFT code (120 atoms): 124 s on 16 vCPUs (AMD EPYC).", "rev-vdW-DF2 single point on a slab in our DFT code, with a search for lower electronic states, 3 runs (120 to 136 atoms): 351 to 678 s each on 16 vCPUs (AMD EPYC, Intel Xeon).", "r²SCAN+rVV10 single point on a slab in our DFT code, with a search for lower electronic states, 2 runs (120 to 136 atoms): 295 to 373 s each on 16 vCPUs (AMD EPYC).", "optB88-vdW single point on a slab in our DFT code, with a search for lower electronic states, 2 runs (120 to 136 atoms): 85 to 239 s each on 16 vCPUs (AMD EPYC, Intel Xeon).", "RPBE single point on a slab in our DFT code, with a search for lower electronic states, 2 runs (120 to 136 atoms): 167 to 174 s each on 16 vCPUs (Intel Xeon).", "searches for saddles and their ends with a learned potential, and not DFT (136 atoms): 22 s on one shared H100.", "rev-vdW-DF2 force constants of an adsorbate by finite differences in our DFT code, 3 runs (136 atoms): 1,426 to 3,236 s each on 16 vCPUs (AMD EPYC, Intel Xeon)."]}